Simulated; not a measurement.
{"formula": "Cu3MgCr4O12", "space_group": "Im-3", "property": "Bader charges", "method": {"name": "r²SCAN+U (U = 3 eV on Cu and 1 eV on Cr), with Bader's analysis of the density", "program": "our DFT code", "known_error": "In our tests on over 100 crystals, our DFT code's and VASP's mean charges of an element differed by 0.01 e in the median, and by about 0.3 e at most, in perchlorates, where our DFT code's match a calculation with all the electrons."}, "notes": ["A Bader charge is not an oxidation state: in a salt it's usually smaller, and in an alloy it also counts how the atoms share the space.", "Our own script averages the atoms' charges, and gives any maximum of the density on a bond between two like atoms of a non-metal or metalloid to those atoms.", "Electrons between the atoms, as in an electride, count as an atom's unless the density has a maximum there.", "The remaining notes are on the crystal's structure and ground state.", "r²SCAN+U can choose the wrong magnetic order, or give one to a crystal that really has none."], "caution": "The crystal's structure or ground state is in some doubt; see the notes after the results.", "values": {"mean_charges_e": {"Cu": 1.25, "Mg": 1.8, "Cr": 1.99, "O": -1.13}, "mean_basin_volumes_Å3": {"Cu": 8.7, "Mg": 5.6, "Cr": 6.9, "O": 10.6}}, "structure": {"cell": {"a": 7.202}, "sites": [["Cu", "6b", 0, 0.5, 0.5], ["Mg", "2a", 0, 0, 0], ["Cr", "8c", 0.25, 0.25, 0.25], ["O", "24g", 0, 0.1727, 0.3059]], "relaxed_in": "r²SCAN+U (U = 3 eV on Cu and 1 eV on Cr)", "starting_structure": "a calculated one from the Alexandria database"}, "ground_state": {"method": "r²SCAN+U", "program": "our DFT code", "energy_above_hull_meV_per_atom": 109, "magnetic_order": "antiferromagnetic"}, "notes_on_the_results": {"notes": ["The remaining notes are on the crystal's structure and ground state.", "The ground state's Fermi level lies about 0.2 eV below a gap of about 0.5 eV, with 2 holes between them for every 40 atoms.", "The crystal comes out as a metal with its U, which suits insulators: a U favours moments, and an order of charges or orbitals that would open a gap can be missed."]}, "run_times": {"this_property": ["Our DFT code, r²SCAN+U single point with Bader charges (40 atoms, 250 k-points, spin-polarised): 48 s on 16 vCPUs (Intel Xeon)."]}}